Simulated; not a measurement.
{"formula": "Y2Mn3Ge4", "space_group": "Cmce", "property": "magnetic ground state among collinear orders", "method": {"name": "r²SCAN", "program": "dft", "known_error": "On metals of V to Ni other than oxides and halides in our tests, it told rightly whether a magnet has a net moment or is an antiferromagnet in 82 of 96, made strong magnets' net moments 14% too large on average, and gave moments to 13 of 22 that have no magnetic order. Its competing phases and elements may have used any of our builds. Put on one zero, their energies agreed within 0.13 meV per atom in nine of ten, but about one magnetic run in fifty ended in another state."}, "notes": ["The moments are spins alone, and a site's is that within a sphere whose radius is about 0.4 of its atom's shortest bond.", "A label such as Mn1 counts that element's sites, in the structure's order.", "The polarisation is averaged over about 0.1 eV.", "Moments that are too large can reverse the polarisation's sign, as they do in iron.", "In our tests r²SCAN made most magnetic metals' net moments too large, a few by over half. A weak moment can be several times too large, and even a large one may not be real.", "r²SCAN's large moments on Mn made several metals' volumes over 5% too large in our tests."], "caution": "Some of these results are doubtful; see the notes after them.", "structure": {"cell": {"a": 5.821, "b": 15.117, "c": 7.512}, "sites": [["Y", "8f", 0, 0.1116, 0.4114], ["Mn", "4a", 0, 0, 0], ["Mn", "8e", 0.25, 0.2867, 0.25], ["Ge", "8e", 0.25, 0.4526, 0.25], ["Ge", "8f", 0, 0.1895, 0.0427]], "relaxed_in": "r²SCAN", "starting_structure": "a calculated one from the Alexandria database"}, "values": {"magnetic_order": "ferrimagnetic", "kind_of_order_is_decided_in_this_method": true, "net_moment_μB_per_formula_unit": 3.41, "magnetisation_T": 0.24, "site_moments_μB": {"Mn1": -3.55, "Mn2": 3.55, "Ge2": -0.11}, "spin_polarisation_at_fermi_level_percent": 0, "list_of_orders": [{"order": "the ground state's order (spins opposed in none of the Mn2–Mn2 pairs at 2.90 Å, none at 3.95 Å and all of the Mn1–Mn2 pairs at 3.99 Å)", "energy_meV_per_magnetic_atom": -48}, {"order": "spins opposed in half of the Mn2–Mn2 pairs at 2.90 Å, half at 3.95 Å and 3/4 of the Mn1–Mn2 pairs at 3.99 Å", "energy_meV_per_magnetic_atom": -31}, {"order": "spins opposed in all of the Mn2–Mn2 pairs at 2.90 Å, none at 3.95 Å and half of the Mn1–Mn2 pairs at 3.99 Å", "energy_meV_per_magnetic_atom": -19.3}, {"order": "parallel spins", "energy_meV_per_magnetic_atom": 0}]}, "ground_state": {"method": "r²SCAN", "program": "dft", "energy_above_hull_meV_per_atom": 44}, "notes_on_the_results": {"notes": ["By their coarse meshes of k-points, the list's energies can be several meV off.", "Spins are parallel out to 3.92 Å, and opposed in all of the Mn1–Mn2 pairs at 4.00 Å and in none of the Mn1–Mn1 pairs at 4.75 Å.", "This is the lowest state found from 19 collinear starts. The list's distances and energies, per Mn, are from rougher runs with fewer k-points, on the structure relaxed from parallel spins. With the two compared states relaxed and with the full k-points, this state lies 54 meV per Mn below parallel spins. The list leaves out further states, from −12.8 up."]}}